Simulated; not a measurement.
{"formula": "Sr2Mg4Sn3Ge", "space_group": "P-4m2", "property": "plasma frequency and Fermi velocity", "method": {"name": "r²SCAN", "program": "The DFT code and BoltzTraP2 26.3.1", "known_error": "In our tests on 28 metals, its plasma frequencies missed the measured ones by 13% in the median and were mostly too high, most of all in the magnets Fe and FeSn, at 1.7 and 2.6 times the measured."}, "notes": ["BoltzTraP2 interpolated the bands from 528 irreducible k-points. The sums over the Fermi surface are at 300 K, without spin–orbit coupling. The plasma frequency is Drude's, unscreened. All electrons are taken to have one mean free path λ, which isn't calculated. Correlations that make electrons heavier are left out."], "structure": {"cell": {"a": 4.732, "c": 12.025}, "sites": [["Sr", "2g", 0, 0.5, 0.2598], ["Mg", "1a", 0, 0, 0], ["Mg", "1b", 0.5, 0.5, 0], ["Mg", "2g", 0, 0.5, 0.6283], ["Sn", "1c", 0.5, 0.5, 0.5], ["Sn", "2g", 0, 0.5, 0.8581], ["Ge", "1d", 0, 0, 0.5]], "relaxed_in": "r²SCAN", "starting_structure": "a calculated one from the Alexandria database"}, "values": {"plasma_frequency_eV": 4.29, "rms_fermi_velocity_1e5_m_per_s": 9.14, "resistivity_times_mean_free_path_1e-16_ohm_m2": 28.4, "lowest_plasma_frequency_eV": 0.78, "highest_plasma_frequency_eV": 5.22, "resistivity_times_mean_free_path_along_best_axis_1e-16_ohm_m2": 19.4, "resistivity_times_mean_free_path_along_worst_axis_1e-16_ohm_m2": 397}, "ground_state": {"method": "r²SCAN", "program": "dft", "energy_above_hull_meV_per_atom": 53, "magnetic_order": "none"}, "notes_on_the_results": {"notes": ["The plasma frequency is 5.22 eV in the ab plane and 0.78 along c, with a root mean square of 4.29. On their own k-mesh, these sums have 0.23 states per eV and atom at the Fermi level.", "The resistivity times λ is 19.4 × 10⁻¹⁶ Ω m² in the ab plane and 397 along c, with a harmonic mean of 28.4."]}, "run_times": {"this_property": ["r²SCAN single point with band energies (10 atoms, 196 k-points, bands at 40 k-points): 27 s on 4 vCPUs (AMD EPYC).", "r²SCAN single point with band energies, 6 runs (10 atoms, 196 k-points): from 11 s (bands at 90 k-points) to 32 s (bands at 320 k-points) on 16 vCPUs (AMD EPYC), summing to 2.2 min.", "BoltzTraP2, band interpolation and Boltzmann transport, 4 runs (10 atoms): from 7 s (5 bands, 40 irreducible k-points) to 9 s (5 bands, 528 irreducible k-points) on 4 vCPUs (AMD EPYC), summing to 32 s.", "Together these used 39 vCPU-minutes."]}}